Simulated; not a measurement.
{"formula": "Na2BaV2O7", "space_group": "R32", "property": "band gap", "method": {"name": "HSE06, without phonons or spin–orbit coupling, but for the values that name the coupling", "program": "dft"}, "notes": ["HSE06's band edges were sought on its k-mesh, at points where the ground state's bands lie at or near their edges, and where its own levels pointed to a narrower gap. So a place that symmetry doesn't fix is usually taken from those bands, and is only rough.", "Coordinates of k are in the reciprocal axes of the conventional cell."], "structure": {"cell": {"a": 5.831, "c": 23.851}, "sites": [["Na", "6c", 0, 0, 0.2392], ["Ba", "3a", 0, 0, 0], ["V", "6c", 0, 0, 0.425], ["O", "3b", 0, 0, 0.5], ["O", "18f", 0.0013, 0.2748, 0.5976]], "relaxed_in": "r²SCAN", "starting_structure": "a calculated one from the Alexandria database"}, "values": {"band_gap_eV": 5.2, "gap_type": "indirect, but nearly direct", "valence_top_at": "zone-boundary point k = (0.5, 0, 0.5)", "conduction_bottom_at": "near k = (0, 0, 0.2)", "least_direct_gap_eV": 5.23, "least_direct_gap_at": "zone-boundary point k = (0.5, 0, 0.5)", "band_gap_with_spin_orbit_eV": 5.19}, "ground_state": {"method": "r²SCAN", "program": "dft", "energy_above_hull_meV_per_atom": 80, "band_gap_eV": 4.0, "magnetic_order": "none"}, "notes_on_the_results": {"notes": ["The gap with spin–orbit coupling is HSE06's, less the 0.01 eV that the coupling takes from the gap in r²SCAN on this structure."], "on_the_method": {"known_error": "In our tests on 35 oxides of early transition metals to which it gave over 4 eV, HSE06's gap was always wider than the measured one, mostly an edge of absorption, by 1.0 eV on average."}}, "run_times": {"this_property": ["HSE06 single point with band energies (12 atoms, 25 k-points, bands at 4 k-points): 15 s on 16 vCPUs (Intel Xeon).", "r²SCAN+SOC single point with band energies (12 atoms, 49 k-points, with a search for the band edges over many further k-points): 32 s on 16 vCPUs (Intel Xeon).", "Together these used 13 vCPU-minutes.", "Of these, the runs added for a study of the band edges with spin–orbit coupling (methods run: r²SCAN+SOC) used 8.5 vCPU-minutes.", "A calculation may also rest on runs that weren't added for it."]}}